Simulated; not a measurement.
{"formula": "BaAgSeF", "space_group": "P4/nmm", "property": "lattice thermal conductivity", "of": {"temperature_K": 600}, "method": {"name": "the phonons' Boltzmann equation with three-phonon, four-phonon and isotope scattering, and wave-like tunnelling between branches, on forces from r²SCAN", "program": "The DFT code, phono3py 4.13 and FourPhonon 1.3, with our own scripts for the force constants", "known_error": "In our tests near 300 K, some in PBEsol, crystals that were too anharmonic for this method or had imaginary modes came out at 0.3 to 4 times the measured value."}, "notes": ["The crystal is taken as perfectly ordered, and any mixing of its elements on one kind of site, as in a solid solution, would usually lower the conductivity, and greatly if their masses differ widely.", "Wavevectors q are in the reciprocal axes of the conventional cell.", "The remaining notes are on the crystal's structure and ground state.", "r²SCAN puts Cu's and Ag's filled d levels too high, so such a compound's gap is typically 0.6 to 1.1 eV too narrow, and can close."], "caution": "Some of these results are doubtful; see the notes after them.", "structure": {"origin_choice": 2, "cell": {"a": 4.354, "c": 9.489}, "sites": [["Ag", "2a", 0.75, 0.25, 0], ["Ba", "2c", 0.25, 0.25, 0.3411], ["Se", "2c", 0.25, 0.25, 0.8185], ["F", "2b", 0.75, 0.25, 0.5]], "relaxed_in": "r²SCAN", "starting_structure": "a calculated one from the Materials Project"}, "values": {"conductivity_W_per_m_K": null}, "ground_state": {"method": "r²SCAN", "program": "dft", "energy_above_hull_meV_per_atom": 0, "magnetic_order": "none"}, "notes_on_the_results": {"notes": ["The conductivity isn't settled, since in displacements as large as thermal motion's at 600 K the cubic forces are 35.2% of the harmonic ones, and we trust force constants of the lattice at rest only up to 30%. The fitted force constants give no imaginary phonon.", "Its phonons' widths are on average 25.3% of their frequencies, counting none as over 100%, where we trust this perturbation theory only up to 8%. Without four-phonon scattering, whose calculated rates are unsure once they are so high, the mean width would be 8.4%. The solution itself came to 0.52 W/(m K), as a mean over directions. That and the figures below may be far off, and count as no values. In our tests, crystals that were too anharmonic mostly came out at 0.4 to 0.9 times their measured conductivities, but CuI at 4 times. The force constants were fitted to the forces in 90 randomly displaced supercells, with Born charges found by perturbation theory with r²SCAN.", "By direction, the solution came to 0.61 W/(m K) in the plane of a and b, and 0.35 along c.", "The heat capacity is 1.82 MJ/(m³ K). In displacements as large as classical thermal motion's, the cubic forces are 35% of the harmonic ones. The strongest bonds set that figure, which says little of a loosely held atom. Over all the modes, most of which carry little heat, the phonons' widths are on average 25.3% of their frequencies, and would be 8.4% without four-phonon scattering. Four-phonon collisions make 37% of the scattering of those that carry the heat.", "Half of the heat is carried by phonons below 66 cm⁻¹, and nine tenths below 236, in a spectrum that reaches 337 and whose widest gap runs from 159 to 185. Half is carried by free paths of over 1.7 nm, in modes that hold 2.2% of the heat capacity. Half is carried by phonons that are faster than 1.7 km/s, and half by those that live longer than 1.1 ps. These medians follow whichever modes still carry the heat, so more scattering can raise them.", "By frequency, in steps of 50 cm⁻¹ from zero, the shares of the heat are 49, 21, 6, 2, 14 and 7%, with 1% above 300. By branch, counted from the lowest at each wavevector, the first 6 carry 18, 13, 18, 0, 0 and 0%, and the other 18 together 51%.", "These are the 8 modes with the largest shares of the heat on this mesh of 1,183 wavevectors, each with its number of equivalent wavevectors, its frequency, speed and lifetime, and their joint share: branch 3 at q = (1/13, 0, 0), ×4, 23 cm⁻¹, 3.7 km/s, 9.2 ps, 5.2%; branch 3 at q = (0, 0, 1/7), ×2, 16 cm⁻¹, 3.1 km/s, 26 ps, 4.0%; branch 1 at q = (1/13, 0, 1/7), ×8, 13 cm⁻¹, 1.7 km/s, 18 ps, 3.4%; branch 3 at q = (1/13, 0, 1/7), ×8, 29 cm⁻¹, 3.5 km/s, 3.6 ps, 2.9%; branch 1 at q = (1/13, 1/13, 1/7), ×8, 16 cm⁻¹, 1.9 km/s, 8.4 ps, 1.9%; branch 2 at q = (1/13, 1/13, 0), ×4, 19 cm⁻¹, 2.0 km/s, 13 ps, 1.8%; branch 1 at q = (1/13, 0, 0), ×4, 10 cm⁻¹, 1.7 km/s, 13 ps, 1.6%; branch 3 at q = (1/13, 1/13, 0), ×4, 29 cm⁻¹, 3.2 km/s, 4.3 ps, 1.5%. The modes nearest Γ also stand for the longer waves that the mesh misses, so their shares, and those of the lowest frequencies, depend on the mesh. The four-phonon rates are sampled at random, so the lifetime and share of a mode that is scattered mostly that way can be far off.", "It would be 79% higher without four-phonon scattering, the same with one isotope of each element, and 1% lower by relaxation times, which treat every collision as resisting the flow. The rise without four-phonon scattering is more than those collisions' share suggests, partly since it rests on modes with little other scattering, which are sampled coarsely. Tunnelling between modes gives 29% of it, or 0.15 W/(m K), which is left out of the shares of the heat above. Our own correction for the longest sound waves, which phono3py's mesh samples poorly, gives 7% of the conductivity. In grains of 100 nm, whose walls scatter every phonon, it is 0.49 W/(m K), or 94% as much. Of the heat in those grains, tunnelling aside, half is carried below 73 cm⁻¹ and nine tenths below 242, and the lowest three branches carry 44%. With the bulk crystal's tunnelling, the conductivity within such a grain is 0.57 W/(m K) along a, 0.57 along b and 0.32 along c. Tunnelling isn't calculated again for the mean values without four-phonon scattering, with one isotope of each element and in grains, but is held at 0.15 W/(m K).", "By the fitted force constants, the lowest optical mode at Γ is 49 cm⁻¹, moving the atoms mostly perpendicular to c, with 63% of its kinetic energy on Ag and 31% on Ba; and the lowest mode of the waves that double the cell, at Z, is 32 cm⁻¹, moving the atoms mostly perpendicular to c, with 80% of its kinetic energy on Ag and 15% on Se. Under 40 cm⁻¹ the fit can be off by tens of cm⁻¹, and can hide a weak instability.", "At 600 K its phonons are strongly damped. Heat then also shifts their frequencies, which is left out, and can change the value by a third or more.", "A separate calculation of its harmonic spectrum, by frozen waves, found no imaginary mode at its own wavevectors."]}, "run_times": {"this_property": ["Drawing of randomly displaced supercells: 1 s on 4 vCPUs (AMD EPYC).", "r²SCAN single point, 48 runs: from 9 s (40 atoms, 2×2×2 k-mesh) to 30 s (40 atoms, 3×3×3 k-mesh) on 16 vCPUs (AMD EPYC), summing to 11 min.", "r²SCAN single point, 46 runs: from 18 s (32 atoms, 2×2×2 k-mesh) to 55 s (32 atoms, 12 k-points) on 4 vCPUs, summing to 23 min.", "r²SCAN DFPT permittivity and Born charges with their ground state (8 atoms, 72 k-points, further k-points of its own for the field's response): 2.1 min on 4 vCPUs (Intel Xeon).", "phono3py and FourPhonon, phonon Boltzmann transport with three-phonon scattering and randomly sampled four-phonon processes, after a fit of force constants to given forces (8 atoms, 1,183 three-phonon q-points): 2.3 min on 16 vCPUs (AMD EPYC).", "Together these used 5.2 vCPU-hours."]}}